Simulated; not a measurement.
{"formula": "Hf4Ti2C3P3", "space_group": "C2/c", "property": "plasma frequency and Fermi velocity", "method": {"name": "r²SCAN", "program": "The DFT code and BoltzTraP2 26.3.1", "known_error": "In our tests on 28 metals, its plasma frequencies missed the measured ones by 13% in the median and were mostly too high, most of all in the magnets Fe and FeSn, at 1.7 and 2.6 times the measured."}, "notes": ["BoltzTraP2 interpolated the bands from 1363 irreducible k-points. The sums over the Fermi surface are at 300 K, without spin–orbit coupling. The plasma frequency is Drude's, unscreened. All electrons are taken to have one mean free path λ, which isn't calculated. Correlations that make electrons heavier are left out."], "structure": {"cell": {"a": 10.061, "b": 5.806, "c": 12.258, "beta": 105.85}, "sites": [["Hf", "8f", 0.1185, 0.0841, 0.1056], ["Hf", "8f", 0.2152, 0.0827, 0.3944], ["Ti", "8f", 0.0491, 0.4174, 0.9001], ["C", "4c", 0.25, 0.25, 0], ["C", "8f", 0.0818, 0.2546, 0.5], ["P", "4e", 0, 0.8996, 0.25], ["P", "8f", 0.1581, 0.425, 0.2497]], "relaxed_in": "r²SCAN", "starting_structure": "a calculated one from the Open Quantum Materials Database"}, "values": {"plasma_frequency_eV": 4.08, "rms_fermi_velocity_1e5_m_per_s": 4.41, "resistivity_times_mean_free_path_1e-16_ohm_m2": 13.6, "lowest_plasma_frequency_eV": 2.06, "highest_plasma_frequency_eV": 4.8, "resistivity_times_mean_free_path_along_best_axis_1e-16_ohm_m2": 9.81, "resistivity_times_mean_free_path_along_worst_axis_1e-16_ohm_m2": 57.2}, "ground_state": {"method": "r²SCAN", "program": "dft", "energy_above_hull_meV_per_atom": 51, "magnetic_order": "none"}, "notes_on_the_results": {"notes": ["The plasma frequency is 4.80 eV along a, 4.76 along b and 2.06 normal to the ab plane, with a root mean square of 4.08. On their own k-mesh, these sums have 0.47 states per eV and atom at the Fermi level.", "The resistivity times λ is 9.81 × 10⁻¹⁶ Ω m² along a, 9.94 along b and 57.2 normal to the ab plane, with a harmonic mean of 13.6."]}, "run_times": {"this_property": ["r²SCAN single point with band energies, 8 runs (24 atoms, 144 k-points): from 27 s (bands at 69 k-points) to 3.2 min (bands at 320 k-points) on 16 vCPUs, summing to 15 min.", "BoltzTraP2, band interpolation and Boltzmann transport, 4 runs (24 atoms, 10 bands): from 3 s (199 irreducible k-points) to 6 s (1,363 irreducible k-points) on 4 vCPUs (AMD EPYC), summing to 16 s.", "Together these used 3.9 vCPU-hours."]}}